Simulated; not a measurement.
{"formula": "Dy2Al", "space_group": "Pnma", "property": "plasma frequency and Fermi velocity", "method": {"name": "r²SCAN", "program": "Our DFT code and BoltzTraP2 26.3.1", "known_error": "In our tests on 28 metals, its plasma frequencies missed the measured ones by 13% in the median and were mostly too high, most of all in the magnets Fe and FeSn, at 1.7 and 2.6 times the measured."}, "notes": ["BoltzTraP2 interpolated the bands from 308 irreducible k-points. The sums over the Fermi surface are at 300 K, without spin–orbit coupling. The plasma frequency is Drude's, unscreened. All electrons are taken to have one mean free path λ, which isn't calculated. Correlations that make electrons heavier are left out.", "The remaining notes are on the crystal's structure and ground state.", "Dy is calculated as trivalent, with its 4f electrons held in the core, so their moment and levels are left out. Its PAW file is pslibrary's, regenerated with an added f projector that was set by agreement with VASP."], "caution": "The crystal's structure or ground state is in some doubt; see the notes after the results.", "values": {"plasma_frequency_eV": 2.44, "rms_fermi_velocity_1e5_m_per_s": 2.86, "resistivity_times_mean_free_path_1e-16_ohm_m2": 24.6, "lowest_plasma_frequency_eV": 2.12, "highest_plasma_frequency_eV": 2.77, "resistivity_times_mean_free_path_along_best_axis_1e-16_ohm_m2": 20.2, "resistivity_times_mean_free_path_along_worst_axis_1e-16_ohm_m2": 32.0}, "structure": {"cell": {"a": 6.536, "b": 5.088, "c": 9.417}, "sites": [["Dy", "4c", 0.0255, 0.25, 0.2091], ["Dy", "4c", 0.1909, 0.25, 0.5737], ["Al", "4c", 0.2109, 0.25, 0.8972]], "relaxed_in": "r²SCAN", "starting_structure": "a calculated one from the Materials Project"}, "ground_state": {"method": "r²SCAN", "program": "our DFT code", "energy_above_hull_meV_per_atom": 0, "magnetic_order_without_4f_moments": "none"}, "notes_on_the_results": {"notes": ["The plasma frequency is 2.77 eV along c, 2.40 along a and 2.12 along b, with a root mean square of 2.44. On their own k-mesh, these sums have 0.73 states per eV and atom at the Fermi level.", "The resistivity times λ is 20.2 × 10⁻¹⁶ Ω m² along c, 24.2 along a and 32.0 along b, with a harmonic mean of 24.6.", "The remaining notes are on the crystal's structure and ground state.", "Learned potentials relaxed some other structures of this formula and put them higher, and DFT didn't calculate them, so one may still be lower."]}, "run_times": {"this_property": ["Our DFT code, r²SCAN single point with band energies, 5 runs (12 atoms, 144 k-points): from 11 s (bands at 54 k-points) to 19 s (bands at 320 k-points) on 16 vCPUs (AMD EPYC), summing to 81 s.", "BoltzTraP2, band interpolation and Boltzmann transport, 3 runs (12 atoms): from 3 s (9 bands, 54 irreducible k-points) to 4 s (9 bands, 308 irreducible k-points) on 4 vCPUs (AMD EPYC), summing to 11 s.", "Together these used 22 vCPU-minutes."]}}